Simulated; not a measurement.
{"reaction": "TiCp(NMe2)3 + HF → TiF(NMe2)3 + CpH", "what": "Exchange of Cp in (cyclopentadienyl)tris(dimethylamido)titanium with HF, in the gas", "ligands": {"Cp": "cyclopentadienyl", "NMe2": "dimethylamido"}, "about": "Each species is calculated as one uncharged molecule in vacuum, in its lowest form found, whatever its form in a real solid, liquid or vapour. Molecules are chosen to fill series, and some have never been made.", "series": ["Exchange of Cp in MCp(NMe2)3 with HF, in the gas", "Exchange of Cp in TiCp(NMe2)3 with a co-reactant, in the gas"], "method": {"program": "The DFT code, in Gaussian basis sets, with all electrons and scalar relativity (X2C).", "structures": "Shapes, conformers and spins were searched with the learned potential OrbMol-v2. The lowest few of each spin were then relaxed in PBE0-D3(BJ), which also gave the harmonic vibrations. That used x2c-TZVPPall on C and H, and the energies' basis on other atoms.", "energies": "Single points on those structures, each with a search for lower electronic states, in x2c-TZVPPall (quadruple zeta from K on) with added diffuse functions, and with no counterpoise correction. Open shells are unrestricted, and so is a singlet where that lowers it. Each species has the spin that is lowest in ωB97M-V, which is the main method. ωB97M(2) is a double hybrid.", "CCSD(T)": "On restricted Hartree–Fock orbitals, in x2c-TZVPPall, plus MP2's change on going to x2c-QZVPPall with added diffuse functions. Hf to Hg instead have cc-pwCVTZ-PP and cc-pwCVQZ-PP, with core potentials. The valence is correlated, with any shells just under it, and the rest is frozen. It isn't extrapolated to a complete basis.", "thermal_terms": "An ideal gas at 1 bar, of rigid rotors with PBE0-D3(BJ)'s unscaled harmonic vibrations. The entropy of modes under about 100 cm⁻¹ is damped by Grimme's formula. Only one conformer counts, so entropies and free energies of floppy molecules are rough. All the methods share these terms, and the spin–orbit shift.", "charges_and_bond_orders": "Intrinsic charges and spin populations come from the DFT code's own form of intrinsic atomic orbitals, and bond orders are Wiberg–Mayer indices in similar orbitals.", "spin_orbit_coupling": "Only degenerate radicals' first-order lowering is counted, from their PBE0 orbitals, or for a free atom from the DFT code's built-in PBE atom."}, "check_against_measurements": "This reaction counts as unchecked, as the check had too few cases like it. On 30 measured exchange enthalpies (nearly all the mean, per ligand, of replacing all of a centre's halides, methyls or hydrides with HF or water), ωB97M-V is off by a mean of 5 kJ/mol (11%), and passes the marks that were set beforehand.", "check_of_the_search": "Of 139 random reactions that were searched again, with 2.5 times the effort and other random starts, 0 of 263 species and 2 of 32 saddles came out over 4 kJ/mol lower. The largest fall in a barrier was 41 kJ/mol (13%). The reaction enthalpies moved by a mean of 0.1 kJ/mol (0.04%). That leaves out 1 whose repeat hadn't ended.", "products_less_reactants": {"enthalpy_at_298_K_kJ_per_mol": {"ωB97M-V": -59.9, "PBE0-D3(BJ)": -57.5, "r²SCAN-D4": -68.2, "ωB97M(2)": -41.3, "CCSD(T)": -40.0}, "agreement": "The 5 values agree on its sign. They span 28 kJ/mol, or 47% of ωB97M-V's.", "its_parts_kJ_per_mol": {"ωB97M-V electronic energy": -58.7, "spin–orbit shift": 0.0, "PBE0-D3(BJ) zero-point energy": 0.3, "heating to 298 K": -1.5}, "PBE0-D3(BJ)_entropy_at_298_K_J_per_mol_K": 50, "ωB97M-V_Gibbs_energy_at_1_bar_kJ_per_mol": {"298 K": -75, "500 K": -84, "700 K": -92}, "D3(BJ)_dispersion's_part_of_PBE0's_value_kJ_per_mol": 27.2}, "barrier": {"path": "One step, in the reactant's spin, in which one molecule of the co-reactant binds to the centre, and passes a hydrogen to the leaving ligand's donor atom. No other mechanism was searched, and one may be faster. Any complex of the two reactants isn't calculated here. Where a Lewis acid meets a base such as NH3 or H2O, the barrier from their complex can be higher by 100 kJ/mol or more.", "search": "It's the lowest found in 40 tries with the learned potential OrbMol-v2, refined in PBE0-D3(BJ). Only the potential's own saddle, which lies close by, was followed downhill to both sides.", "check_against_measurements": "This kind of step is unchecked, as the check had no such case. A check on 9 measured activation energies (of β-hydride elimination from alkyls of B, Al and Ga, and of the decay of SiH4, Si2H6 and GeH4) missed its marks, as only 5 gave a saddle in PBE0. With ωB97M-V added for such saddles, 9 of the same cases give one, and ωB97M-V is off by a mean of 10 kJ/mol (6.3%), and most on Si2H6, whose saddle lies under its products. Its changes between like molecules are 83% off, and too few are clear for a verdict.", "from_the_separate_reactants_to_the_saddle_without_tunnelling": {"enthalpy_at_298_K_kJ_per_mol": {"ωB97M-V": 44.4, "PBE0-D3(BJ)": 37.3, "r²SCAN-D4": 18.2, "ωB97M(2)": 53.2, "CCSD(T)": 55.3}, "agreement": "The 5 values agree on its sign. They span 37 kJ/mol, or 84% of ωB97M-V's.", "its_parts_kJ_per_mol": {"ωB97M-V electronic energy": 55.2, "spin–orbit shift": 0.0, "PBE0-D3(BJ) zero-point energy": -6.4, "heating to 298 K": -4.4}, "PBE0-D3(BJ)_entropy_at_298_K_J_per_mol_K": -149, "ωB97M-V_Gibbs_energy_at_1_bar_kJ_per_mol": {"298 K": 89, "500 K": 120, "700 K": 151}, "D3(BJ)_dispersion's_part_of_PBE0's_value_kJ_per_mol": -5.9}, "saddle_in_PBE0-D3(BJ)": {"imaginary_wavenumber_cm⁻¹": 800, "breaking": [{"bond": "F–H", "length_Å": 1.169, "order": 0.37}, {"bond": "Ti–C", "length_Å": 3.548, "order": 0.03}], "forming": [{"bond": "C–H", "length_Å": 1.394, "order": 0.36}, {"bond": "Ti–F", "length_Å": 2.041, "order": 0.3}], "moving_hydrogen's_intrinsic_charge_e": 0.38, "centre's_intrinsic_charge_e": 1.38, "atoms_Å": "Ti 0.000 0.000 0.000; C -3.328 -0.472 1.136; C -2.331 -0.764 2.120; C -1.425 0.282 2.145; C -1.885 1.293 1.233; C -3.065 0.852 0.661; H -4.261 -1.006 1.014; H -2.259 -1.683 2.684; H -0.572 0.363 2.802; H -1.433 2.263 1.084; H -3.649 1.379 -0.080; C -0.996 0.903 -2.601; N 0.148 0.724 -1.739; C 1.379 1.041 -2.412; H -1.923 0.677 -2.077; H -1.052 1.939 -2.965; H -0.941 0.247 -3.481; H 2.222 0.970 -1.726; H 1.358 2.063 -2.817; H 1.564 0.362 -3.255; C 2.560 -1.507 0.015; N 1.147 -1.476 0.284; C 0.655 -2.770 0.693; H 2.931 -0.509 -0.212; H 2.793 -2.163 -0.836; H 3.119 -1.889 0.881; H 0.810 -3.524 -0.090; H -0.411 -2.736 0.912; H 1.179 -3.119 1.594; C 1.197 2.689 0.491; N 1.177 1.286 0.817; C 1.914 1.046 2.032; H 0.663 2.879 -0.439; H 2.228 3.054 0.379; H 0.734 3.299 1.283; H 1.482 1.590 2.886; H 2.955 1.390 1.937; H 1.926 -0.015 2.276; F -1.562 -1.195 -0.545; H -2.469 -0.969 0.158"}}, "rates": {"method": "Transition-state theory for this one path, with no tunnelling or recrossing, for a free precursor molecule in 100 Pa of the co-reactant. It's capped where the step or its reverse would outrun the collisions of hard spheres 5 Å across. Where the two bind by over about 90 kJ/mol, most of the precursor can be held as their complex, and reacts more slowly than this. It's the forward rate alone, in the high-pressure limit, so a small molecule at a reactor's pressure can be far slower, and a surface far faster. The rates aren't checked against measurements, and an error of 10 kJ/mol changes one 8-fold at 300 °C. The methods share their entropies, whose error can be tenfold too, and isn't in the spread.", "200 °C": {"log10_of_the_rate_per_s": {"ωB97M-V": -2.8, "PBE0-D3(BJ)": -2.0, "r²SCAN-D4": 0.1, "ωB97M(2)": -3.8, "CCSD(T)": -4.0}, "spread_across_methods_in_powers_of_ten": 4.1, "in_ωB97M-V": {"set_by": "the saddle", "ΔH_kJ_per_mol": 44, "log10_of_the_prefactor_of_exp(−ΔH/RT)_per_s": 2.1}}, "300 °C": {"log10_of_the_rate_per_s": {"ωB97M-V": -1.9, "PBE0-D3(BJ)": -1.2, "r²SCAN-D4": 0.5, "ωB97M(2)": -2.7, "CCSD(T)": -2.9}, "spread_across_methods_in_powers_of_ten": 3.4, "in_ωB97M-V": {"set_by": "the saddle", "ΔH_kJ_per_mol": 44, "log10_of_the_prefactor_of_exp(−ΔH/RT)_per_s": 2.2}}, "400 °C": {"log10_of_the_rate_per_s": {"ωB97M-V": -1.2, "PBE0-D3(BJ)": -0.7, "r²SCAN-D4": 0.8, "ωB97M(2)": -1.9, "CCSD(T)": -2.1}, "spread_across_methods_in_powers_of_ten": 2.9, "in_ωB97M-V": {"set_by": "the saddle", "ΔH_kJ_per_mol": 45, "log10_of_the_prefactor_of_exp(−ΔH/RT)_per_s": 2.3}}}, "species": [{"species": "TiCp(NMe2)3", "name": "(cyclopentadienyl)tris(dimethylamido)titanium", "formula": "C11H23N3Ti", "spin": "singlet", "starts_relaxed": {"by the learned potential": 32, "by DFT, until clearly higher": 1}, "in_PBE0-D3(BJ)": {"bonds_to_the_centre": [{"ligand": "Cp", "count": 1, "binds": "by 5 of its 5 possible donor atoms", "distances_Å": {"Ti–C": [2.398, 2.406, 2.423, 2.423, 2.426]}, "sum_of_those_bonds'_orders": 0.98, "ligand's_intrinsic_charge_e": -0.41}, {"ligand": "NMe2", "count": 3, "distances_Å": {"Ti–N": 1.914}, "bond_order": 1.0, "relaxed_force_constant_N_per_m": 287, "ligand's_intrinsic_charge_e": -0.29}], "angles_degrees": {"Cp–Ti–N": [114, 116, 118], "N–Ti–N": [100, 101, 104]}, "centre's_charge_e": {"intrinsic": 1.3, "Bader": 2.04}, "dipole_moment_D": 0.3, "highest_filled_level_eV": -5.57, "orbital_gap_eV": 4.82, "zero_point_energy_kJ_per_mol": 867.5, "entropy_at_298_K_J_per_mol_K": 587, "strongest_harmonic_infrared_bands_[cm⁻¹,km/mol]": [[996, 369], [1279, 119], [2957, 392], [2966, 429], [2997, 217]], "atoms_Å": "Ti 0.000 0.000 0.000; C -2.098 -1.145 0.419; C -1.461 -0.974 1.669; C -1.380 0.403 1.929; C -1.965 1.088 0.841; C -2.418 0.129 -0.084; H -2.305 -2.081 -0.074; H -1.076 -1.761 2.299; H -0.929 0.864 2.794; H -2.033 2.160 0.737; H -2.892 0.331 -1.031; C -0.766 1.635 -2.371; N -0.024 0.522 -1.841; C 0.642 -0.191 -2.903; H -1.235 2.218 -1.578; H -0.108 2.316 -2.930; H -1.553 1.309 -3.068; H 1.196 -1.043 -2.513; H 1.346 0.462 -3.440; H -0.078 -0.566 -3.646; C 2.423 -1.590 -0.171; N 0.988 -1.649 0.016; C 0.595 -3.023 0.190; H 2.760 -0.564 -0.307; H 2.730 -2.172 -1.054; H 2.955 -2.019 0.691; H 0.855 -3.623 -0.694; H -0.474 -3.124 0.352; H 1.114 -3.481 1.046; C 1.817 2.413 0.051; N 1.304 1.229 0.683; C 1.785 1.104 2.034; H 1.484 2.471 -0.984; H 2.918 2.420 0.056; H 1.495 3.330 0.569; H 1.441 1.927 2.680; H 2.884 1.112 2.061; H 1.458 0.164 2.482"}}, {"species": "HF", "name": "hydrogen fluoride", "formula": "HF", "smiles": "F", "spin": "singlet"}, {"species": "TiF(NMe2)3", "name": "tris(dimethylamido)fluorotitanium", "formula": "C6H18FN3Ti", "spin": "singlet", "starts_relaxed": {"by the learned potential": 32, "by DFT, until clearly higher": 1}, "in_PBE0-D3(BJ)": {"bonds_to_the_centre": [{"ligand": "F", "count": 1, "distances_Å": {"Ti–F": 1.807}, "bond_order": 0.71, "relaxed_force_constant_N_per_m": 344, "ligand's_intrinsic_charge_e": -0.56}, {"ligand": "NMe2", "count": 3, "distances_Å": {"Ti–N": 1.881}, "bond_order": 1.01, "relaxed_force_constant_N_per_m": 326, "ligand's_intrinsic_charge_e": -0.28}], "angles_degrees": {"F–Ti–N": [112], "N–Ti–N": [107]}, "centre's_charge_e": {"intrinsic": 1.41, "Bader": 2.17}, "dipole_moment_D": 2.25, "highest_filled_level_eV": -6.18, "orbital_gap_eV": 5.61, "zero_point_energy_kJ_per_mol": 648.9, "entropy_at_298_K_J_per_mol_K": 537, "strongest_harmonic_infrared_bands_[cm⁻¹,km/mol]": [[610, 208], [991, 424], [1298, 156], [2976, 612], [3013, 214]], "atoms_Å": "Ti 0.000 0.000 0.000; F 0.460 0.809 -1.548; C -0.142 1.371 2.696; N -0.520 1.239 1.317; C -1.429 2.270 0.873; H 0.554 0.580 2.975; H -1.017 1.304 3.359; H 0.339 2.339 2.894; H -0.997 3.272 0.994; H -1.673 2.146 -0.187; H -2.373 2.243 1.434; C -1.341 -2.068 -1.368; N -1.440 -1.190 -0.227; C -2.657 -1.359 0.517; H -2.172 -1.916 -2.071; H -1.349 -3.125 -1.065; H -0.412 -1.892 -1.919; H -2.688 -0.663 1.355; H -3.543 -1.183 -0.111; H -2.743 -2.379 0.917; C 1.470 -2.335 1.246; N 1.422 -0.997 0.724; C 2.705 -0.336 0.730; H 2.169 -2.966 0.679; H 1.804 -2.344 2.293; H 0.482 -2.794 1.202; H 2.630 0.668 0.301; H 3.099 -0.231 1.750; H 3.449 -0.888 0.140"}}, {"species": "CpH", "name": "cyclopentadiene", "formula": "C5H6", "smiles": "C1=CCC=C1", "spin": "singlet"}], "run_times": ["search over shapes, conformers and spins, with the learned potential OrbMol-v2, 4 runs (2 to 38 atoms): 10 to 290 s each on 4 vCPUs (AMD EPYC, Intel Xeon).", "PBE0-D3(BJ) relaxations and vibrations, in the DFT code, 2 runs (29 to 38 atoms): 123 to 361 s each on 16 vCPUs (AMD EPYC).", "single points in four functionals, with PBE0's charges and bond orders, in the DFT code, 3 runs (29 to 40 atoms): 112 to 407 s each on 16 vCPUs (AMD EPYC).", "PBE0-D3(BJ) relaxations and vibrations, in the DFT code, 2 runs (2 to 11 atoms): 4 to 23 s each on 4 vCPUs (AMD EPYC).", "single points in four functionals, with PBE0's charges and bond orders, in the DFT code, 2 runs (2 to 11 atoms): 9 to 40 s each on 4 vCPUs (AMD EPYC).", "CCSD(T) in a triple-zeta basis, and MP2 in a quadruple-zeta one, in the DFT code, 2 runs (29 to 38 atoms): 49 to 118 s each on one H200.", "CCSD(T) in a triple-zeta basis, and MP2 in a quadruple-zeta one, in the DFT code (2 atoms): 3 s on 4 vCPUs (AMD EPYC).", "CCSD(T) in a triple-zeta basis, and MP2 in a quadruple-zeta one, in the DFT code (11 atoms): 24 s on 8 vCPUs (AMD EPYC).", "search for the saddle point, with the learned potential OrbMol-v2 (40 atoms): 2,257 s on 4 vCPUs (AMD EPYC).", "PBE0-D3(BJ) saddle search and vibrations, in the DFT code (40 atoms): 477 s on 16 vCPUs (AMD EPYC).", "CCSD(T) in a triple-zeta basis, and MP2 in a quadruple-zeta one, in the DFT code (40 atoms): 204 s on one H100."]}